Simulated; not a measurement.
{"formula": "MgAl2Se4", "space_group": "R-3m", "property": "point defect", "of": {"defect": "Al on Mg's site"}, "method": {"name": "r²SCAN+rVV10 supercell at one k-point, searched from several starting structures in PBEsol, corrected for its size, and set against HSE06's band edges", "program": "VASP 6.6.1, with our DFT code for the band edges and the permittivity, and pydefect 0.10.1 for the correction", "known_error": "This sort of defect wasn't checked systematically, but donors' levels deeper than 0.1 eV were 0.4 eV from measured ones on average, and anion vacancies' 0.6 eV; formation energies were 0.5 eV off for Schottky and Frenkel pairs, nearly all in halides, and a like calculation of neutral oxygen vacancies was 0.8 eV off."}, "notes": ["Charges from +1 to −1 were calculated, in a supercell of 49 atoms whose images lie 10.3 Å apart. There, at one mean-value k-point, away from Γ, VASP relaxed ten defect structures with PBEsol, and then, with r²SCAN+rVV10, the best at each charge that the defect held. A relaxation stops, often at its first step in the second functional, once it is predicted to gain under 4 meV more in the first or 8 meV in the second, and that gain is counted. One that runs out of steps may have up to 50 meV left. The size correction (after Kumagai and Oba) uses a static permittivity of 6.4 to 9.0 by axis.", "Only the nearest neighbours are listed, so longer bonds may be left out.", "The remaining notes are on the crystal's structure and ground state.", "The gap in r²SCAN+rVV10 is typically 20 to 30% too narrow, by our tests."], "caution": "Some of these results are doubtful; see the notes after them.", "values": {"host_band_gap_eV": 2.08, "stable_charges": [1, 0], "further_charges_may_be_stable": true, "transition_levels": [{"charges": "+1/0", "above_valence_band_eV": null, "below_conduction_band_eV": null}], "formation_energy_with_fermi_level_at_valence_band_top_eV": {"+1": -1.45, "0": null}, "formation_energy_with_fermi_level_in_mid_gap_eV": -0.41, "growth_for_these_energies": {"favours_the_defect": "most", "chemical_potentials_from_elements_at_0_K_eV": {"Al": 0.0, "Mg": -1.29}, "in_equilibrium_with": ["elemental Al", "solid Al₂Se₃ (structure by analogy)", "solid MgSe from the Materials Project"]}, "opposite_growth": {"chemical_potentials_from_elements_at_0_K_eV": {"Al": -2.39, "Mg": -2.88}, "in_equilibrium_with": ["solid Al₂Se₃ (structure by analogy)", "solid MgSe from the Materials Project", "solid MgSe₂ from the Materials Project"], "adds_to_formation_energy_eV": 0.8}}, "structure": {"cell": {"a": 3.875, "c": 38.693}, "sites": [["Mg", "3a", 0, 0, 0], ["Al", "6c", 0, 0, 0.2372], ["Se", "6c", 0, 0, 0.1234], ["Se", "6c", 0, 0, 0.2962]], "relaxed_in": "r²SCAN+rVV10", "starting_structure": "a calculated one from the Materials Project"}, "ground_state": {"method": "r²SCAN+rVV10", "program": "our DFT code", "energy_above_hull_meV_per_atom": 23, "magnetic_order": "none"}, "notes_on_the_results": {"notes": ["Aligned by the mean electrostatic potential, HSE06's valence-band top lies 0.32 eV below r²SCAN+rVV10's, and its conduction-band bottom 0.03 eV above r²SCAN+rVV10's, whose gap is 1.73 eV with the supercell's settings. Unless it is said below, a deep level stays put while those edges move, so its depth changes by that edge's shift.", "The level (+1/0) isn't settled: at a charge of 0, the search for a trapped electron found only one that has at most a quarter of its orbital on any one atom, and whose depth this method can't give. It isn't known whether the defect can turn negative.", "At a charge of +1, it has 6 Se at 2.56 Å, where Mg had 6 Se at 2.66 Å.", "These energies put the crystal 3 meV per atom above its competing phases of other formulas, which is within the functional's error, so it is taken as level with them, which narrows the chemical potentials' range or fixes them.", "At a charge of −1 the extra electrons spread widely from each of the search's usual starting structures that settled in PBEsol, whose conduction band lies too low. So four distorted starting structures were relaxed again at a k-point where that band lies 0.26 eV higher. None gave a settled structure with those electrons localised in the gap. A DX centre isn't ruled out.", "These further numbers aren't settled. At a charge of 0 the search for a trapped electron found one that is bound by 0.09 eV, but only 21% of it lies on its leading atom. The distortion that traps the electron costs 0.69 eV, so that its light would peak at 1.30 eV.", "These numbers aren't settled, and are only for information. With the Fermi level at the valence-band top, the formation energy came out at 0.58 eV or less at a charge of 0. A bound isn't a run's energy, but that of the next charge with a weakly bound carrier added.", "With the Fermi level less than 1.45 eV above the valence-band top its energy is below zero, so it would form until it had pushed the Fermi level back.", "The remaining notes are on the crystal's structure and ground state.", "The crystal lies 23 meV per atom above another structure of this formula, one built by analogy with a form of ZnAl₂Se₄, in space group I-4."]}, "run_times": {"this_property": ["Our DFT code, r²SCAN single point, 2 runs (7 atoms): 10 s (256 k-points) and 11 s (64 k-points) on 4 vCPUs.", "Our DFT code, r²SCAN single point with band energies, 3 runs (7 atoms): from 6 s (128 k-points, bands at 4 k-points) to 9 s (64 k-points, bands at 59 k-points) on 4 vCPUs, summing to 23 s.", "Our DFT code, HSE06 single point with band energies (7 atoms, 64 k-points, bands at 2 k-points): 21 s on 16 vCPUs (AMD EPYC).", "Our DFT code, r²SCAN DFPT Γ-point phonons, permittivity and Born charges with their ground state (7 atoms, 98 k-points, 392-point k-mesh for the density and further k-points of its own for the field's response): 3.4 min on 4 vCPUs (Intel Xeon Platinum 8259CL).", "pydefect, finite-size charge corrections, 14 runs: 2 to 3 s each on 4 vCPUs (Intel Xeon), summing to 35 s.", "Its runs, timed or not, include those on the perfect crystal, and any on an element, but not those behind its hull of competing phases."]}}